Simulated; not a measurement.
{"formula": "YPO4", "space_group": "I4_1/amd", "property": "point defect", "of": {"defect": "Zr on Y's site"}, "method": {"name": "r²SCAN supercell at one k-point, searched from several starting structures in PBEsol, corrected for its size, and set against HSE06's band edges", "program": "VASP 6.6.1, with our DFT code for the band edges and the permittivity, our DFT code for the search for higher spins, and pydefect 0.10.1 for the correction", "known_error": "Twenty donors' levels were 0.15 eV from measured ones on average, but the seven deeper than 0.1 eV were 0.4 off and the worst 1.4; formation energies were 0.5 eV off for Schottky and Frenkel pairs, nearly all in halides, and a like calculation of neutral oxygen vacancies was 0.8 eV off."}, "notes": ["Charges from +1 to −1 were calculated, in a supercell of 72 atoms whose images lie 9.8 Å apart. There, at one mean-value k-point, away from Γ, VASP relaxed ten defect structures with PBEsol, and then, with r²SCAN, the best at each charge that the defect held. A relaxation stops, often at its first step in the second functional, once it is predicted to gain under 4 meV more in the first or 8 meV in the second, and that gain is counted. One that runs out of steps may have up to 50 meV left. The size correction (after Kumagai and Oba) uses a static permittivity of 8.2 to 9.3 by axis.", "Where Zr has a partly filled d or f shell, its levels are less sure, since r²SCAN misplaces such a shell.", "The remaining notes are on the crystal's structure and ground state.", "The gap in r²SCAN is typically 20 to 30% too narrow, by our tests."], "caution": "Some of these results are doubtful; see the notes after them.", "structure": {"origin_choice": 2, "cell": {"a": 6.904, "c": 6.026}, "sites": [["Y", "4a", 0, 0.75, 0.125], ["P", "4b", 0, 0.25, 0.375], ["O", "16h", 0, 0.0754, 0.2157]], "relaxed_in": "r²SCAN", "starting_structure": "a measured one from the Crystallography Open Database"}, "values": {"host_band_gap_eV": 7.82, "stable_charges": [1, 0, -1], "transition_levels": [{"charges": "+1/0", "above_valence_band_eV": 5.18, "below_conduction_band_eV": 2.64}, {"charges": "0/-1", "above_valence_band_eV": 7.16, "below_conduction_band_eV": 0.66}], "formation_energy_with_fermi_level_at_valence_band_top_eV": {"+1": -3.59, "0": 1.59, "-1": 8.75}, "formation_energy_with_fermi_level_in_mid_gap_eV": 0.33, "growth_for_these_energies": {"favours_the_defect": "most", "chemical_potentials_from_elements_at_0_K_eV": {"Zr": -4.14, "Y": -5.64}, "in_equilibrium_with": ["elemental P", "solid ZrO₂ from the Materials Project", "solid Zr₂O(PO₄)₂ from the Materials Project"]}, "unpaired_electrons": {"+1": 0, "0": 1, "-1": 2}, "capture_of_a_carrier": {"charge_before": 0, "captures": "hole", "zero_phonon_line_eV": 5.18, "relaxation_energy_eV": 0.93, "mean_phonon_energy_meV": 94, "huang_rhys_factor": 9.9, "classical_barrier_to_nonradiative_capture_eV": 4.86, "emission_peak_if_radiative_eV": 4.25, "emission_width_at_300_K_eV": 0.71}}, "ground_state": {"method": "r²SCAN", "program": "our DFT code", "energy_above_hull_meV_per_atom": 0, "magnetic_order": "none"}, "notes_on_the_results": {"notes": ["Aligned by the mean electrostatic potential, HSE06's valence-band top lies 0.83 eV below r²SCAN's, and its conduction-band bottom 0.38 eV above r²SCAN's, whose gap is 6.61 eV with the supercell's settings. Unless it is said below, a deep level stays put while those edges move, so its depth changes by that edge's shift.", "At a charge of +1, it has 8 O at 2.21 to 2.27 Å, where Y had 8 O at 2.31 to 2.38 Å. At a charge of 0, with one unpaired electron and 96% of the atoms' spin on one Zr, it has 8 O at 2.30 to 2.32 Å, where Y had 8 O at 2.31 to 2.38 Å. At a charge of −1, with two unpaired electrons and 81% of the atoms' spin on one Zr, it has 8 O at 2.22 to 2.63 Å, where Y had 8 O at 2.31 to 2.38 Å, and lies 0.3 Å off the site.", "Where a closed shell's last filled and first empty orbitals lay close in energy and were at least partly localised, our DFT code relaxed it in r²SCAN both without spin and as a triplet. For the charge of −1, where they lay 0.29 eV apart, the triplet was then relaxed in VASP too, and there it lies 0.48 eV lower than the closed shell, and so takes its place. No state with opposed spins and no net moment was sought.", "At a charge of 0 the defect can capture a hole from the valence-band top, which frees 5.18 eV. The atoms then move, by 1.4 amu^½ Å in mass-weighted distance, and give 0.93 eV to phonons, so the emission peaks at 4.25 eV. Of that relaxation, 0.44 eV is the correction for the cell's size, mostly for the ions' polarisation beyond it. The motion and its forces are only those within the cell. By the forces that set off that motion, the phonons' mean energy is 94 meV, and so the Huang–Rhys factor is 9.9. That makes the band 0.69 eV wide at half its height in the cold, and 0.71 eV at 300 K. The two states' parabolas cross 4.9 eV up, which is the classical barrier to capture without light. Any error in HSE06's gap passes into these energies. Stiff modes rule the phonons' mean energy, so the Huang–Rhys factor is a lower bound. This isn't the light of a transition within Zr's own d or f shells, which wasn't calculated. The hole is taken from its band's edge, though by this method it first traps itself in this crystal, by 0.53 eV, which would lower the zero-phonon line by as much. In our tests in GaN, this method's emission peaks were 0.15 to 0.9 eV too low.", "O₂ is taken as no richer than at 1000 K and 1 bar, and all else is at 0 K. With the Fermi level less than 3.59 eV above the valence-band top its energy is below zero, so it would form until it had pushed the Fermi level back.", "By this method, the last electron at a charge of −1 is bound hardly more deeply, if at all, than one that traps itself in the perfect crystal, which gains 0.53 eV with its self-interaction avoided. So it may belong or pass to the host, and that charge may not be stable. Each charge's spin was chosen at a k-point that splits degenerate levels, and in PBEsol unless another came close there or a triplet was run as above, so a higher one may be the true one. Only the nearest neighbours are listed, so longer bonds may be left out. HSE06 often makes so wide a gap too narrow, by a few tenths of an eV or, in the widest, by over 2 eV, so levels may lie further from one edge or both than is given, and one just inside the true gap may be missed. The edges' error also passes into the formation energies of charged states, and of those with a shallow or localised carrier.", "The remaining notes are on the crystal's structure and ground state.", "Learned potentials relaxed some other structures of this formula and put them higher, and DFT didn't calculate them, so one may still be lower."]}, "run_times": {"this_property": ["Our DFT code, r²SCAN single point (12 atoms, 4×4×4 k-mesh): 6 s on 4 vCPUs (AMD EPYC).", "Our DFT code, HSE06 single point with band energies (12 atoms, 32 k-points, bands at 3 k-points): 19 s on 16 vCPUs (AMD EPYC).", "Our DFT code, r²SCAN single point with band energies (12 atoms, 5×5×5 k-mesh, bands at 4 k-points): 7 s on 4 vCPUs (AMD EPYC).", "Our DFT code, r²SCAN DFPT Γ-point phonons, permittivity and Born charges with their ground state (12 atoms, 4×4×4 k-mesh, further k-points of its own for the field's response): 24 s on 16 vCPUs (Intel Xeon).", "pydefect, finite-size charge corrections, 14 runs: 2 to 4 s each on 4 vCPUs (AMD EPYC), summing to 38 s.", "Our DFT code, r²SCAN relaxation of a supercell's atoms, to compare its spins, 2 runs (72 atoms, 1 k-point): 66 s (2 steps) and 14 min (spin-polarised, 10 steps) on 4 vCPUs (Intel Xeon).", "Its runs, timed or not, include those on the perfect crystal, and any on an element, but not those behind its hull of competing phases."]}}